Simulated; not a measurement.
{"formula": "C13H7ClF3NO2S", "space_group": "P-1", "property": "spin–orbit splittings at the band edges", "method": {"name": "r²SCAN with spin–orbit coupling", "program": "dft", "known_error": "In our tests on 11 semiconductors with no atom heavier than tellurium, r²SCAN's split-off energies were typically 5% under the measured ones (in Carrier and Wei, arXiv:cond-mat/0403409), while its gaps are usually too narrow, and its spin splittings have had only one test against measurement (Sakano et al., arXiv:1205.3005)."}, "notes": ["The bands, and so the gap, were made self-consistent with spin–orbit coupling, with no atom moved.", "The crystal has an inversion, which with time reversal keeps every level twofold, so no band's spins are split.", "Coordinates of k are in the reciprocal axes of the conventional cell.", "The remaining notes are on the crystal's structure and ground state.", "In a crystal of molecules, the gap in r²SCAN+rVV10 was typically 35 to 45% narrower than by G₀W₀ in our tests."], "structure": {"cell": {"a": 6.836, "b": 8.288, "c": 11.647, "alpha": 82.27, "beta": 85.32, "gamma": 71.15}, "sites": [["C", "2i", 0.0157, 0.1195, 0.3483], ["C", "2i", 0.0094, 0.2862, 0.504], ["C", "2i", 0.094, 0.7776, 0.5675], ["C", "2i", 0.159, 0.6789, 0.8693], ["C", "2i", 0.1725, 0.8459, 0.8582], ["C", "2i", 0.2042, 0.5706, 0.9712], ["C", "2i", 0.2299, 0.081, 0.3353], ["C", "2i", 0.2232, 0.2453, 0.4904], ["C", "2i", 0.2385, 0.8953, 0.9556], ["C", "2i", 0.26, 0.6269, 0.0679], ["C", "2i", 0.2794, 0.7884, 0.0596], ["C", "2i", 0.289, 0.5151, 0.1812], ["C", "2i", 0.3344, 0.144, 0.4064], ["H", "2i", 0.0743, 0.6349, 0.4299], ["H", "2i", 0.1141, 0.6336, 0.7959], ["H", "2i", 0.1989, 0.4404, 0.9756], ["H", "2i", 0.2605, 0.7475, 0.5565], ["H", "2i", 0.3165, 0.002, 0.2698], ["H", "2i", 0.3286, 0.8335, 0.1315], ["H", "2i", 0.5008, 0.1136, 0.3961], ["O", "2i", 0.2923, 0.1098, 0.0434], ["O", "2i", 0.265, 0.1469, 0.8569], ["N", "2i", 0.2671, 0.061, 0.9521], ["S", "2i", 0.1105, 0.9856, 0.73], ["Cl", "2i", 0.3547, 0.3203, 0.5812], ["F", "2i", 0.1054, 0.5295, 0.2399], ["F", "2i", 0.3754, 0.3487, 0.167], ["F", "2i", 0.4074, 0.5556, 0.2524]], "relaxed_in": "r²SCAN+rVV10", "starting_structure": "a measured one from the Crystallography Open Database"}, "values": {"r²SCAN_gap_without_the_coupling_eV": 2.21, "r²SCAN_gap_with_the_coupling_eV": 2.21, "valence_top_at": "zone-boundary point k = (0.5, 0.5, 0)", "conduction_bottom_at": "zone-boundary point k = (0.5, 0, 0.5)", "valence_spin_splitting_meV": 0, "valence_spin_splitting_coefficient_α_eV_Å": 0, "conduction_spin_splitting_meV": 0, "conduction_spin_splitting_coefficient_α_eV_Å": 0}, "ground_state": {"method": "r²SCAN+rVV10", "program": "dft", "energy_above_hull_meV_per_atom": 383, "magnetic_order": "none"}, "notes_on_the_results": {"notes": ["Without the coupling, neither edge is a threefold level that lies clear of the other bands, so no split-off energy is given.", "The remaining notes are on the crystal's structure and ground state.", "Its volume ends 8% smaller than in the measured structure from which it began. The calculation leaves out thermal and zero-point expansion."]}, "run_times": {"this_property": ["r²SCAN single point, 2 runs (56 atoms): 18 s (18 k-points) and 47 s (80 k-points) on 16 vCPUs (Intel Xeon).", "r²SCAN single point with band energies, 3 runs (56 atoms, 18 k-points): from 21 s (bands at 30 k-points) to 56 s (bands at 77 k-points) on 16 vCPUs (Intel Xeon), summing to 2.1 min.", "r²SCAN+SOC single point with band energies (56 atoms, 18 k-points, with a search for the band edges over many further k-points): 46 s on 16 vCPUs (Intel Xeon).", "Together these used 64 vCPU-minutes."]}}